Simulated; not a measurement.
{"formula": "Ti3MoMn4", "space_group": "P4/mmm", "property": "magnetocrystalline anisotropy and orbital moments", "method": {"name": "r²SCAN with spin–orbit coupling, in the projected form, by second variation, summed by tetrahedra", "program": "dft", "known_error": "On 20 ferromagnetic metals in our tests, given their measured structures and orders, it had the measured easy direction for 16 and the anisotropy constant within a factor of two for 10, but another order can reverse its sign. r²SCAN has no unique form for spins that can tilt. On 60 random magnets with small cells, in the DFT code but with smearing, older PAW data and coarser k-meshes, the spin–orbit part in its multicollinear form, which we trust less, differed from the projected form's by a median of 21%, and had the other sign for 6. In the projected form, second variation came within 10% of self-consistent runs for 56 of the 58 of those that had both."}, "notes": ["The anisotropy is for 0 K, and includes the dipolar energy. We haven't tested the orbital moments against measurements.", "The remaining notes are on the crystal's structure and ground state.", "r²SCAN can give a metal moments that are too large, or that the real one lacks, and can choose the wrong order."], "caution": "Some of these results are doubtful; see the notes after them.", "structure": {"cell": {"a": 2.978, "c": 11.999}, "sites": [["Ti", "1a", 0, 0, 0], ["Ti", "2g", 0, 0, 0.2531], ["Mo", "1b", 0, 0, 0.5], ["Mn", "2h", 0.5, 0.5, 0.1255], ["Mn", "2h", 0.5, 0.5, 0.3794]], "relaxed_in": "r²SCAN", "starting_structure": "a calculated one from the Alexandria database"}, "values": {"anisotropy_constant_MJ_per_m3": -0.054, "anisotropy_energy_meV_per_magnetic_atom": -0.018, "easy_plane_at_right_angles_to": "c", "direction_is_clear_of_the_k_point_error": true, "orbital_moments_μB": {"spins along c": {"Ti1": -0.011, "Ti2": -0.005, "Mn1": 0.011, "Mn2": 0.004}, "spins along a": {"Ti1": -0.011, "Ti2": -0.006, "Mn1": 0.011, "Mn2": 0.002}}}, "ground_state": {"method": "r²SCAN", "program": "dft", "energy_above_hull_meV_per_atom": null, "magnetic_order": "antiferromagnetic"}, "notes_on_the_results": {"notes": ["In the calculated order, spins are parallel out to 8.94 Å, and opposed in all of the Mn1–Mn1 pairs at 8.99 Å and in none at 9.42 Å. That leaves out the Mn atoms with smaller moments. An element's sites are numbered as they come in the structure. The real crystal's pattern can be another.", "Spin–orbit coupling is added to the collinear state by second variation. In r²SCAN the spin moments within atomic spheres are Ti1 ±0.73, Ti2 ±0.43, Mn1 ±1.81, Mn2 ±0.23 μB. The magnetic atoms are taken to be those of Mn1.", "The spins lie in the plane at right angles to c. Along c they cost 0.0178 meV per magnetic atom more, so K = −0.054 MJ/m³, to within about 0.002 from the k-points and how they are summed.", "In meV per magnetic atom, the energy along a less that along c is made of −0.0021 from spin–orbit coupling in second variation with smearing, +0.0014 from removing the smearing and −0.0171 from the dipolar fields between the atoms (without a sample's shape). Half the change in each element's spin–orbit energy is Ti −0.0011, Mo +0.0049, Mn −0.0056. That splits what two elements cause together equally between them, and would add up to the first part if second order were exact. The shares leave out what removing the smearing adds, so they are at best a rough guide to which element causes the anisotropy.", "Orbital moments are means over a site's atoms, projected on orthogonalised (Löwdin) atomic orbitals, in second variation, and positive where parallel to the atom's spin.", "The elements' parts nearly cancel, so second variation may be far off a self-consistent result.", "The dipolar part is summed over the spin density of the run without spin–orbit coupling. It leaves out each atom's field on itself, taking an atom to be all the points that lie nearest to it. With touching spheres as the atoms, it would be −0.0169 meV per magnetic atom, in place of −0.0171.", "In its projected form, r²SCAN sees the spin density only along the direction that is being tested, so a tilt of the spins away from that direction has no exchange field.", "The finest k-mesh has 1,568 points. The directions' energies are summed on it by tetrahedra, which have no smearing but converge more slowly with the k-mesh. The density, the spin and orbital moments and the elements' shares have a Gaussian smearing of 0.1 eV. The PAW data and the cutoff, of 528 eV, are the defaults of the DFT code.", "The remaining notes are on the crystal's structure and ground state.", "The energy above the hull isn't given."]}, "run_times": {"this_property": ["r²SCAN single point (16 atoms, 196 k-points, spin-polarised): 28 s on 8 vCPUs (Intel Xeon).", "NumPy and SciPy, dipolar sum over the spin density: 8 s on 8 vCPUs (Intel Xeon).", "r²SCAN single point with force-theorem magnetic anisotropy, continued from the converged state, 2 runs (16 atoms, 196 k-points, spin-polarised): 81 s and 5.1 min (1,568-point k-mesh for the non-self-consistent bands) on 8 vCPUs (Intel Xeon).", "Together these used 57 vCPU-minutes."]}}